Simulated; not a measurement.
{"formula": "ZrMnRh2", "space_group": "Fm-3m", "property": "relaxed structure and formation energy", "method": {"name": "r²SCAN", "program": "dft", "known_error": "On magnetic metals in our tests, it missed measured formation enthalpies by 0.08 eV per atom and volumes by 2% on average. Its competing phases and elements may have used any of our builds. Put on one zero, their energies agreed within 0.13 meV per atom in nine of ten, but about one magnetic run in fifty ended in another state."}, "notes": ["A learned potential took the relaxation's first steps, and DFT finished it. No distortion of lower symmetry was looked for, except any that an order of spins or orbitals brings, so the crystal may be unstable against one.", "The hull is built from a list of measured and predicted phases of these elements, in the same method. Most of those were relaxed by a learned potential and then loosely by DFT, which in a few left the potential's cell as it was.", "In our tests the cohesive energies of 22 transition metals missed by 0.4 eV per atom on average, and a compound carries its elements' errors in proportion.", "The states at the Fermi level are averaged over about 0.1 eV.", "The formation energy is relative to ω-Zr (lower in r²SCAN than its usual form), antiferromagnetic δ-Mn (lower in r²SCAN than its usual form) and fcc Rh.", "The relaxed crystal is itself among the listed phases, one from the Materials Project.", "r²SCAN can give a metal moments that are too large, or that the real one lacks, and can choose the wrong order."], "caution": "Some of these results are doubtful; see the notes after them.", "structure": {"cell": {"a": 6.335}, "sites": [["Zr", "4a", 0, 0, 0], ["Mn", "4b", 0.5, 0.5, 0.5], ["Rh", "8c", 0.25, 0.25, 0.25]], "relaxed_in": "r²SCAN", "before_relaxation": {"source": "a calculated one from the Open Quantum Materials Database", "space_group": "Fm-3m", "cell": {"a": 6.36}, "sites": [["Zr", "4a", 0, 0, 0], ["Mn", "4b", 0.5, 0.5, 0.5], ["Rh", "8c", 0.25, 0.25, 0.25]]}}, "values": {"formation_energy_eV_per_atom": -0.766, "energy_above_hull_meV_per_atom": 0, "cohesive_energy_eV_per_atom": 5.72, "band_gap_eV": 0.0, "states_at_fermi_level_per_eV_per_atom": 0.29, "unenhanced_sommerfeld_coefficient_mJ_per_K2_per_mol_of_atoms": 0.68, "density_g_per_cm3": 9.2, "volume_Å3_per_atom": 15.89, "magnetic_order": "ferromagnetic", "kind_of_order_is_decided_in_this_method": true, "net_moment_μB_per_formula_unit": 4.89, "dimensions_of_bonding": 3, "is_polar": false, "nearest_neighbours_Å": {"Mn–Rh": 2.74, "Zr–Rh": 2.74}, "neighbours": {"Zr": "8 Rh at 2.74 Å and 6 Mn at 3.17 Å", "Mn": "8 Rh at 2.74 Å and 6 Zr at 3.17 Å", "Rh": "4 Mn at 2.74 Å, 4 Zr at 2.74 Å and 6 Rh at 3.17 Å"}, "lowest_mixture_of_other_formulas": [{"formula": "Mn2Rh", "space_group": "Cmcm", "share_of_atoms": 0.375, "formation_energy_eV_per_atom": -0.39, "structure_is_from": "Alexandria"}, {"formula": "Zr3Rh5", "space_group": "Cmcm", "share_of_atoms": 0.333, "formation_energy_eV_per_atom": -0.865, "structure_is_from": "the Materials Project"}, {"formula": "Zr3Rh4", "space_group": "R-3", "share_of_atoms": 0.292, "formation_energy_eV_per_atom": -0.875, "structure_is_from": "Alexandria"}], "energy_above_that_mixture_meV_per_atom": -76}, "notes_on_the_results": {"notes": ["Another structure of this formula, one from OQMD in space group P4/mmm, lies 1 meV per atom below the crystal, which counts as a tie, and has nearly the same volume.", "Its electrons could fill whole bands, but these overlap the next by at least 1.56 eV."]}, "run_times": {"relaxation_and_ground_state": ["The learned potential PET-OMat, first guess at the structure, which DFT may not use (4 atoms): 8 s on 4 vCPUs (AMD EPYC).", "r²SCAN single point, 7 runs (spin-polarised): from 5 s (4 atoms, 5×5×5 k-mesh) to 17 s (8 atoms, 432 k-points, light settings) on 4 vCPUs (AMD EPYC), summing to 62 s.", "r²SCAN single point, 4 runs (spin-polarised): from 11 s (16 atoms, 216 k-points, light settings) to 21 s (16 atoms, 432 k-points) on 16 vCPUs (AMD EPYC), summing to 58 s.", "r²SCAN relaxation (4 atoms, 9×9×9 k-mesh, spin-polarised, 4 steps): 10 s on 4 vCPUs (AMD EPYC).", "r²SCAN relaxation, 3 runs (spin-polarised, 4 steps): from 10 s (4 atoms, 15×15×15 k-mesh) to 46 s (16 atoms, 432 k-points) on 16 vCPUs (AMD EPYC), summing to 77 s.", "r²SCAN single point with band energies (4 atoms, 15×15×15 k-mesh, bands at 132 k-points, spin-polarised): 17 s on 4 vCPUs (AMD EPYC).", "Together these used 42 vCPU-minutes."]}}